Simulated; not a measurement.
{"formula": "AlTa3Te6", "space_group": "Pnma", "property": "one free layer's structure and bands, and the energy to peel it off the crystal", "method": {"name": "r²SCAN+rVV10", "program": "dft", "known_error": "In our tests its exfoliation energies lay within the wide scatter of measurements for three crystals and 35% under the one measurement for a fourth, and of gapless layers only graphene has been compared, whose work function it put 0.3 eV too low."}, "notes": ["The layer's values leave out spin–orbit coupling.", "The shortest contact between the crystal's layers is Te–Te.", "The layer was relaxed with about 14 Å of vacuum between its images, keeping its symmetry, and wasn't tested for distortions or unstable vibrations. Its cell is converged to about 0.3% by its stress, with any steps made between relaxations in fixed cells.", "The space group and the ground state are the bulk crystal's, as are the sizes of the errors in the later notes, though their warnings about the method hold for the layer too."], "values": {"exfoliation_energy_meV_per_Å2": 22.2, "exfoliation_energy_meV_per_atom": 84, "layer_band_gap_eV": 0.0, "layer_states_at_fermi_level_per_eV_per_atom": 0.5, "layer_work_function_eV": 4.92, "layer_magnetic_order": "none", "layer_thickness_between_outermost_nuclei_Å": 3.77, "layer_strain_when_freed_percent": 0.0, "layer_spacing_in_the_crystal_Å": 7.05, "shortest_contact_between_layers_Å": 3.95}, "structure": {"free_layer": {"layer_group_in_its_standard_setting": "pb2_1m", "cell": {"a": 6.455, "b": 11.683, "gamma": 90.0}, "columns": ["element", "x", "y", "height_Å"], "atoms": [["Al", 0.0473, 0.3245, 0.0], ["Al", 0.5473, 0.6755, 0.0], ["Ta", 0.1505, 0.564, 0.0], ["Ta", 0.4326, 0.213, 0.0], ["Ta", 0.4534, 0.9162, 0.0], ["Ta", 0.6505, 0.436, 0.0], ["Ta", 0.9326, 0.787, 0.0], ["Ta", 0.9534, 0.0838, 0.0], ["Te", 0.2705, 0.0685, -1.883], ["Te", 0.7705, 0.9315, -1.883], ["Te", 0.3253, 0.4057, -1.823], ["Te", 0.8253, 0.5943, -1.823], ["Te", 0.2683, 0.7543, -1.797], ["Te", 0.7683, 0.2457, -1.797], ["Te", 0.2683, 0.7543, 1.797], ["Te", 0.7683, 0.2457, 1.797], ["Te", 0.3253, 0.4057, 1.823], ["Te", 0.8253, 0.5943, 1.823], ["Te", 0.2705, 0.0685, 1.883], ["Te", 0.7705, 0.9315, 1.883]], "relaxed_in": "r²SCAN+rVV10"}, "bulk_crystal": {"cell": {"a": 6.455, "b": 14.096, "c": 11.683}, "sites": [["Al", "4c", 0.0717, 0.25, 0.0744], ["Ta", "4c", 0.1663, 0.25, 0.8336], ["Ta", "4c", 0.1861, 0.25, 0.5359], ["Ta", "4c", 0.4687, 0.25, 0.1859], ["Te", "8d", 0.1494, 0.6225, 0.4959], ["Te", "8d", 0.1521, 0.6165, 0.1811], ["Te", "8d", 0.2057, 0.6205, 0.844]], "relaxed_in": "r²SCAN+rVV10", "starting_structure": "a guess, made by putting other elements into another crystal's structure, and relaxing or resizing it with learned potentials"}}, "ground_state": {"method": "r²SCAN+rVV10", "program": "dft", "energy_above_hull_meV_per_atom": 7, "magnetic_order": "none"}, "run_times": {"this_property": ["r²SCAN+rVV10 single point, 12 runs: from 19 s (20 atoms, 45 k-points, cell with vacuum) to 4.5 min (40 atoms, 225 k-points) on 16 vCPUs, summing to 22 min.", "r²SCAN+rVV10 relaxation in a fixed cell, 3 runs (20 atoms, 45 k-points, cell with vacuum, 5 steps): 46 to 72 s each on 16 vCPUs (Intel Xeon), summing to 2.9 min.", "r²SCAN+rVV10 single point with band energies (20 atoms, 45 k-points, bands at 67 k-points, cell with vacuum): 2.4 min on 16 vCPUs (Intel Xeon).", "Together these used 7.3 vCPU-hours."]}}